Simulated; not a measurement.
{"formula": "MgTe2O5", "space_group": "Pbcn", "property": "relaxed structure and ground state", "method": {"name": "PBE+D3", "program": "dft", "in_general": "The crystal is relaxed with density functional theory in a plane-wave PAW code, using PBE+D3, with spin. That is PBE, a GGA functional, with the D3(BJ) correction for dispersion forces. DFT starts from a learned potential's guess (PET-MAD or PET-OMat) where that lies near the starting structure, and from the starting structure too where the guess goes far. A few collinear magnetic orders are tried wherever a moment survives, and the relaxation keeps the starting symmetry unless such an order lowers it. All this is at 0 K, for perfectly ordered crystals, without zero-point energy, spin–orbit coupling or a Hubbard U."}, "structure": {"cell": {"a": 7.309, "b": 10.693, "c": 5.976}, "sites": [["Mg", "4c", 0, 0.0573, 0.25], ["Te", "8d", 0.1348, 0.3459, 0.0057], ["O", "4c", 0, 0.4413, 0.25], ["O", "8d", 0.1467, 0.0658, 0.5501], ["O", "8d", 0.1921, 0.2037, 0.1818]], "relaxed_in": "PBE+D3", "starting_structure": "a measured one from the Crystallography Open Database", "before_relaxation": {"space_group": "Pbcn", "cell": {"a": 7.239, "b": 10.658, "c": 5.988}, "sites": [["Mg", "4c", 0, 0.0567, 0.25], ["Te", "8d", 0.1334, 0.3454, 0.01], ["O", "4c", 0, 0.4375, 0.25], ["O", "8d", 0.1494, 0.0658, 0.5487], ["O", "8d", 0.1906, 0.2054, 0.1816]]}}, "values": {"volume_Å3_per_atom": 14.6, "density_g_per_cm3": 5.11, "formation_energy_eV_per_atom": -1.533, "band_gap_eV": 2.38, "least_direct_gap_eV": 2.38, "magnetic_order": "none"}, "measured": ["Measured at 295 K: a = 7.239 Å, b = 10.658 Å and c = 5.988 Å (Weil, Acta Crystallographica E, 2005; COD 2207243). The relaxed volume is 1.1% larger. In the measured cell, the relaxed fractional coordinates put every atom within 0.05 Å of its measured place."], "notes_on_the_results": {"notes": ["Relaxed MgTe₂O₅: space group Pbcn, 32 atoms in the primitive cell, 14.60 Å³ per atom, 5.11 g/cm³", "Neighbours: Mg has 6 O (2 at 2.08, 2 at 2.09 and 2 at 2.14 Å) [MgO₆ octahedron, angles 78 to 105°]. Te has 4 O (3 at 1.87 to 2.04 and 1 at 2.37 Å). O1 has 2 Te at 2.04 Å (120° apart). O2 has 1 Te at 1.87 Å and 2 Mg at 2.08 and 2.09 Å. O3 has 2 Te at 1.90 and 2.37 Å and 1 Mg at 2.14 Å. The shortest Mg–Mg distance is 3.23 Å.", "Formation energy: −1.533 eV per atom, from hcp Mg (space group P6_3/mmc), trigonal Te (space group P3_121) and O₂ molecules.", "Magnetism: no moments survive from a start with parallel spins.", "Band gap (PBE+D3): 2.38 eV, direct, at Γ."]}, "run_times": {"this_calculation": ["The learned potential PET-MAD, first guess at the structure, which DFT may not use (32 atoms): 9 s on 4 vCPUs (AMD EPYC).", "PBE+D3 single point, 2 runs (32 atoms): 24 s (80 k-points) and 26 s (24 k-points, spin-polarised) on 4 vCPUs (AMD EPYC).", "PBE+D3 relaxation (32 atoms, 24 k-points, 7 steps): 6 s on 16 vCPUs (AMD EPYC).", "PBE+D3 single point with band energies (32 atoms, 24 k-points, bands at 57 k-points): 12 s on 16 vCPUs (AMD EPYC).", "PBE+D3 single point with band energies (32 atoms, 24 k-points, bands at 4 k-points): 13 s on 4 vCPUs (AMD EPYC).", "s-dftd3, D3 dispersion energies at several volumes (32 atoms): 1 s on 4 vCPUs (AMD EPYC).", "Together these used 9.7 vCPU-minutes."]}}